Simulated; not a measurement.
{"formula": "ScMg2Zn6", "space_group": "P6/mmm", "property": "relaxed structure and formation energy", "method": {"name": "r²SCAN", "program": "dft", "known_error": "On alloys and other crystals with few anions or none in our tests, it missed measured formation enthalpies by 0.05 eV per atom and volumes by 1.5% on average. Its competing phases and elements may have used any of our builds. Put on one zero, their energies agreed within 0.13 meV per atom in nine of ten, but about one magnetic run in fifty ended in another state."}, "notes": ["A learned potential took the relaxation's first steps, and DFT finished it. No distortion of lower symmetry was looked for, except any that an order of spins or orbitals brings, so the crystal may be unstable against one.", "The hull is built from a list of measured and predicted phases of these elements, in the same method. Most of those were relaxed by a learned potential and then loosely by DFT, which in a few left the potential's cell as it was.", "In our tests the cohesive energies of 22 transition metals missed by 0.4 eV per atom on average, and a compound carries its elements' errors in proportion.", "The states at the Fermi level are averaged over about 0.1 eV.", "The formation energy is relative to hcp Sc (ferromagnetic in r²SCAN, unlike the real metal; the moments lower that metal by about 40 meV per Sc atom), hcp Mg and hcp Zn.", "Our list of phases has no other structure of this formula, so none was compared."], "structure": {"cell": {"a": 7.532, "c": 3.061}, "sites": [["Sc", "1a", 0, 0, 0], ["Mg", "2c", "1/3", "2/3", 0], ["Zn", "6k", 0.3336, 0, 0.5]], "relaxed_in": "r²SCAN", "before_relaxation": {"source": "a calculated one from the Alexandria database", "space_group": "P6/mmm", "cell": {"a": 7.662, "c": 3.056}, "sites": [["Sc", "1a", 0, 0, 0], ["Mg", "2c", "1/3", "2/3", 0], ["Zn", "6k", 0.3331, 0, 0.5]]}}, "values": {"formation_energy_eV_per_atom": -0.193, "energy_above_hull_meV_per_atom": 60, "cohesive_energy_eV_per_atom": 2.0, "band_gap_eV": 0.0, "states_at_fermi_level_per_eV_per_atom": 0.48, "unenhanced_sommerfeld_coefficient_mJ_per_K2_per_mol_of_atoms": 1.14, "density_g_per_cm3": 5.37, "volume_Å3_per_atom": 16.71, "magnetic_order": "none", "dimensions_of_bonding": 3, "is_polar": false, "nearest_neighbours_Å": {"Zn–Zn": 2.51, "Mg–Zn": 2.94, "Sc–Zn": 2.94}, "neighbours": {"Sc": "12 Zn at 2.94 Å and 2 Sc at 3.06 Å", "Mg": "12 Zn at 2.94 Å and 2 Mg at 3.06 Å", "Zn": "5 Zn (3 at 2.51 and 2 at 3.06 Å), 4 Mg at 2.94 Å and 2 Sc at 2.94 Å"}, "lowest_mixture_of_other_formulas": [{"formula": "ScMg3Zn8", "space_group": "P3m1", "share_of_atoms": 0.667, "formation_energy_eV_per_atom": -0.232, "structure_is_from": "the Materials Project"}, {"formula": "ScMgZn4", "space_group": "P6/mmm", "share_of_atoms": 0.333, "formation_energy_eV_per_atom": -0.295, "structure_is_by_analogy": true}], "energy_above_that_mixture_meV_per_atom": 60}, "notes_on_the_results": {"notes": ["No lower state came from starting with parallel or opposed spins."]}, "run_times": {"relaxation_and_ground_state": ["The learned potential PET-MAD, first guess at the structure, which DFT may not use (9 atoms): 10 s on 4 vCPUs (AMD EPYC).", "r²SCAN single point, 8 runs: from 9 s (9 atoms, 300 k-points, light settings) to 21 s (18 atoms, 150 k-points, spin-polarised, light settings) on 4 vCPUs (Intel Xeon), summing to 2.1 min.", "r²SCAN single point, 2 runs (18 atoms, 216 k-points, spin-polarised, light settings): 10 to 31 s each on 16 vCPUs.", "r²SCAN relaxation (9 atoms, 300 k-points, 4 steps): 17 s on 4 vCPUs (Intel Xeon).", "r²SCAN relaxation (9 atoms, 784 k-points, 5 steps): 13 s on 16 vCPUs (Intel Xeon).", "r²SCAN single point with band energies (9 atoms, 351 k-points, bands at 152 k-points): 10 s on 16 vCPUs (Intel Xeon).", "Together these used 27 vCPU-minutes."]}}